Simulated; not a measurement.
{"formula": "Li4Y5Tl4", "space_group": "I4/m", "property": "electric field gradients and quadrupole couplings", "method": {"name": "r²SCAN", "program": "dft", "known_error": "In our tests on 74 crystals, none a known magnet or with a U, 83 quadrupole couplings lay typically 10% from the measured ones, but small ones can be far off, and in four salts with nearly degenerate d orbitals Fe's Mössbauer splittings were mostly 1.6 to 3 times too large."}, "notes": ["The gradients are for atoms at rest. Vzz is the tensor's principal value of largest size. A coupling is the size of eQVzz/h, for the isotope's tabulated quadrupole moment Q (Stone, IAEA, INDC(NDS)-0833, 2021). A site's number counts its element's sites in the structure's order.", "Spin–orbit coupling is left out, which can move the gradients at and beside Tl. In our tests it moved some heavy elements' by next to nothing, and Bi's in Bi₂Se₃ by over half.", "We haven't compared a gradient at Tl with measurement, so the known error doesn't cover it.", "The gradients are those of the magnetic state, whose order, uneven filling of the orbitals or slight distortion can give a site a gradient or an asymmetry that the structure's symmetry forbids. Where it makes a site's atoms differ, the largest is given. An NQR line leaves out the hyperfine field of that order, which would split it.", "The remaining notes are on the crystal's structure and ground state.", "r²SCAN can give a metal moments that are too large, or that the real one lacks, and can choose the wrong order."], "caution": "Some of these results are doubtful; see the notes after them.", "structure": {"cell": {"a": 12.833, "c": 3.976}, "sites": [["Li", "8h", 0.0957, 0.4193, 0], ["Y", "2a", 0, 0, 0], ["Y", "8h", 0.2874, 0.6264, 0], ["Tl", "8h", 0.0651, 0.7499, 0]], "relaxed_in": "r²SCAN", "starting_structure": "a calculated one from the Alexandria database"}, "values": {"sites": {"Li": {"Vzz_1e21_V_per_m2": -0.09, "asymmetry": 0.84, "Vzz_axis": "at right angles to c", "isotope": "7Li", "quadrupole_coupling_size_MHz": 0.087, "highest_NQR_line_MHz": 0.048}, "Y1": {"Vzz_1e21_V_per_m2": 3.81, "asymmetry": 0.0}, "Y2": {"Vzz_1e21_V_per_m2": 2.59, "asymmetry": 0.47}, "Tl": {"Vzz_1e21_V_per_m2": 37.0, "asymmetry": 0.67}}}, "ground_state": {"method": "r²SCAN", "program": "dft", "energy_above_hull_meV_per_atom": 9, "magnetic_order": "ferromagnetic"}, "notes_on_the_results": {"notes": ["At Y1, Y2 and Tl, a coarser mesh of k-points may change the gradient by up to a quarter, or by 0.04 × 10²¹ V/m² where it is small.", "Where the asymmetry is near 1, Vzz's sign and axis say little."]}, "run_times": {"this_property": ["r²SCAN single point with electric field gradients, 2 runs (13 atoms, spin-polarised): 41 s (324 k-points) and 99 s (625 k-points) on 16 vCPUs (Intel Xeon)."]}}